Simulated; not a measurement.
{"formula": "PrPO4", "space_group": "P2_1/c", "property": "Bader charges", "method": {"name": "r²SCAN, with Bader's analysis of the density", "program": "our DFT code", "known_error": "In our tests on ten compounds of lanthanides with 4f in the core, our DFT code's charge on the lanthanide was 0.03 to 0.08 e higher than VASP's, and no other element's differed by more."}, "notes": ["A Bader charge is not an oxidation state: in a salt it's usually smaller, and in an alloy it also counts how the atoms share the space.", "Our own script averages the atoms' charges, and gives any maximum of the density on a bond between two like atoms of a non-metal or metalloid to those atoms.", "The remaining notes are on the crystal's structure and ground state.", "Pr is calculated as trivalent, with its 4f electrons held in the core, so their moment and levels are left out. Its PAW file is pslibrary's, regenerated with an added f projector that was set by agreement with VASP.", "Pr's filled 4f level can really lie above the anions' bands, and narrow the gap greatly.", "The gap in r²SCAN is usually too narrow, unless a real 4f level lies inside it."], "caution": "The crystal's structure or ground state is in some doubt; see the notes after the results.", "structure": {"cell": {"a": 6.453, "b": 7.034, "c": 8.215, "beta": 126.29}, "sites": [["Pr", "4e", 0.1823, 0.1583, 0.282], ["P", "4e", 0.3091, 0.6627, 0.1965], ["O", "4e", 0.1179, 0.6684, 0.6191], ["O", "4e", 0.1931, 0.5062, 0.2506], ["O", "4e", 0.3335, 0.6056, 0.0275], ["O", "4e", 0.4153, 0.2129, 0.1262]], "relaxed_in": "r²SCAN", "starting_structure": "a measured one from the Crystallography Open Database"}, "values": {"mean_charges_e": {"Pr": 2.37, "P": 3.88, "O": -1.56}, "mean_basin_volumes_Å3": {"Pr": 16.4, "P": 2.7, "O": 14.0}}, "ground_state": {"method": "r²SCAN", "program": "our DFT code", "energy_above_hull_meV_per_atom": 0, "magnetic_order_without_4f_moments": "none"}, "notes_on_the_results": {"notes": ["The remaining notes are on the crystal's structure and ground state.", "Only estimates put some other structures of this formula higher, so one may still be lower. They rest partly on a stored DFT result in VASP's r²SCAN, shifted by a fit to the scale of our DFT code's r²SCAN, and partly on a structure that a learned potential relaxed, and DFT didn't."]}, "run_times": {"this_property": ["Our DFT code, r²SCAN single point with Bader charges (24 atoms, 126 k-points): 21 s on 16 vCPUs (AMD EPYC)."]}}